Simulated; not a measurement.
{"formula": "BaTe3S6", "space_group": "Cmc2_1", "property": "Bader charges", "method": {"name": "r²SCAN+rVV10, with Bader's analysis of the density", "program": "our DFT code", "known_error": "In our tests on over 100 crystals, our DFT code's and VASP's mean charges of an element differed by 0.01 e in the median, and by about 0.3 e at most, in perchlorates, where our DFT code's match a calculation with all the electrons."}, "notes": ["Sites are numbered by element in the order of the structure's list, and are given only where an element's atoms differ by 0.05 e or more.", "A Bader charge is not an oxidation state: in a salt it's usually smaller, and in an alloy it also counts how the atoms share the space.", "Our own script averages the atoms' charges, and gives any maximum of the density on a bond between two like atoms of a non-metal or metalloid to those atoms.", "The values leave out spin–orbit coupling.", "The remaining notes are on the crystal's structure and ground state.", "Without spin–orbit coupling, a narrow gap in r²SCAN+rVV10 of a compound of Sb, Te, Hg or Tl can be too wide as well as too narrow.", "With spin–orbit coupling a gap in r²SCAN+rVV10 is usually too narrow, so it needn't be nearer the real one than the gap without."], "values": {"mean_charges_e": {"Ba": 1.53, "Te": 1.02, "S": -0.77}, "charges_of_unlike_sites_e": {"Te1": 0.63, "Te2": 1.22, "S1": -0.69, "S2": -0.82, "S3": -0.74, "S4": -0.81}, "mean_basin_volumes_Å3": {"Ba": 27.1, "Te": 23.4, "S": 29.0}}, "structure": {"cell": {"a": 10.382, "b": 14.896, "c": 7.028}, "sites": [["Ba", "4a", 0, 0.2302, 0], ["Te", "4a", 0, 0.0494, 0.3922], ["Te", "8b", 0.1697, 0.4245, 0.6706], ["S", "4a", 0, 0.3191, 0.5324], ["S", "4a", 0, 0.4393, 0.9511], ["S", "8b", 0.1717, 0.0639, 0.85], ["S", "8b", 0.2163, 0.1906, 0.3269]], "relaxed_in": "r²SCAN+rVV10", "starting_structure": "a calculated one from the Alexandria database"}, "ground_state": {"method": "r²SCAN+rVV10", "program": "our DFT code", "energy_above_hull_meV_per_atom": 67, "magnetic_order": "none"}, "run_times": {"this_property": ["Our DFT code, r²SCAN+rVV10 single point with Bader charges (20 atoms, 72 k-points): 23 s on 16 vCPUs (AMD EPYC)."]}}